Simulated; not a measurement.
{"formula": "(VO)2F4·3H2O", "space_group": "C2/c", "property": "magnetic ground state among collinear orders", "method": {"name": "r²SCAN+U+rVV10 (U = 1 eV on V)", "program": "dft", "known_error": "On oxides and halides with a U in our tests, it told rightly whether a magnet has a net moment or is an antiferromagnet in 158 of 184, missed measured ordered moments by 0.3 μB on average, and gave an order to 10 of 11 that really have none. Its competing phases and elements may have used one too. Put on one zero, their energies agreed within 0.13 meV per atom in nine of ten, but about one magnetic run in fifty ended in another state."}, "notes": ["The moments are spins alone, and a site's is that within a sphere whose radius is about 0.4 of its atom's shortest bond.", "A label such as O2 counts that element's sites, in the structure's order.", "A U can give moments to a compound with one d electron that really has none, as it does the metal SrVO₃, and VO₂, whose ions really pair."], "caution": "Some of these results are doubtful; see the notes after them.", "values": {"magnetic_order": "antiferromagnetic", "kind_of_order_is_decided_in_this_method": true, "net_moment_μB_per_formula_unit": 0.0, "site_moments_μB": {"V": [0.73, -0.73], "O2": [0.13, -0.13]}, "list_of_orders": [{"order": "the ground state's order (spins opposed in none of the V–V pairs at 3.32 Å, all at 3.65 Å and none at 5.49 Å)", "energy_meV_per_magnetic_atom": -1.6}, {"order": "spins opposed in none of the V–V pairs at 3.32 Å, all at 3.65 Å and all at 5.49 Å", "energy_meV_per_magnetic_atom": -1.6}, {"order": "spins opposed in all of the V–V pairs at 3.32 Å, all at 3.65 Å and all at 5.49 Å", "energy_meV_per_magnetic_atom": -1.4}, {"order": "spins opposed in all of the V–V pairs at 3.32 Å, all at 3.65 Å and none at 5.49 Å", "energy_meV_per_magnetic_atom": -1.4}, {"order": "parallel spins", "energy_meV_per_magnetic_atom": 0}]}, "structure": {"cell": {"a": 14.178, "b": 4.8, "c": 9.439, "beta": 103.13}, "sites": [["V", "8f", 0.1822, 0.1976, 0.1195], ["O", "4e", 0, 0.795, 0.25], ["O", "8f", 0.0956, 0.3474, 0.1704], ["O", "8f", 0.1031, 0.0642, 0.4743], ["H", "8f", 0.0433, 0.3326, 0.7141], ["H", "8f", 0.0633, -0.0187, 0.383], ["H", "8f", 0.1332, 0.2382, 0.4536], ["F", "8f", 0.1983, 0.4562, 0.9672], ["F", "8f", 0.2085, 0.1252, 0.7446]], "relaxed_in": "r²SCAN+U+rVV10 (U = 1 eV on V)", "starting_structure": "a measured one from the Crystallography Open Database"}, "ground_state": {"method": "r²SCAN+U+rVV10", "program": "dft", "energy_above_hull_meV_per_atom": 0}, "notes_on_the_results": {"notes": ["By their coarse meshes of k-points, the list's energies can be several meV off.", "Its volume ends 6% smaller than in the measured structure from which it began. The calculation leaves out thermal and zero-point expansion.", "Spins are parallel out to 3.32 Å, and opposed in all of the V–V pairs at 3.66 Å and in none at 4.80 Å. The spins form (001) layers 2.2 to 2.4 Å apart, two up and two down.", "This is the lowest state found from 12 collinear starts. The list's distances and energies, per V, are from rougher runs with fewer k-points, on the structure relaxed from parallel spins. With the two compared states relaxed and with the full k-points, this state lies 1.8 meV per V below parallel spins. The list leaves out further states, from −0.6 up.", "The electrons with a U may settle in several states, and this is the lowest that a search found in this cell."]}}